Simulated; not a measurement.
{"formula": "V6FeAl", "space_group": "Pm-3", "property": "Bader charges", "method": {"name": "r²SCAN, with Bader's analysis of the density", "program": "our DFT code", "known_error": "In our tests on over 100 crystals, our DFT code's and VASP's mean charges of an element differed by 0.01 e in the median, and by about 0.3 e at most, in perchlorates, where our DFT code's match a calculation with all the electrons."}, "notes": ["A Bader charge is not an oxidation state: in a salt it's usually smaller, and in an alloy it also counts how the atoms share the space.", "Our own script averages the atoms' charges, and gives any maximum of the density on a bond between two like atoms of a non-metal or metalloid to those atoms.", "Electrons between the atoms, as in an electride, count as an atom's unless the density has a maximum there.", "The remaining notes are on the crystal's structure and ground state.", "r²SCAN puts the magnetic metals Cr, Fe and Co too low in energy beside many of their compounds, so one that has been made can seem unstable, most of all where that element is among its competing phases.", "r²SCAN can give a metal moments that are too large, or that the real one lacks, and can choose the wrong order."], "structure": {"cell": {"a": 4.71}, "sites": [["V", "6f", 0.2426, 0, 0.5], ["Fe", "1a", 0, 0, 0], ["Al", "1b", 0.5, 0.5, 0.5]], "relaxed_in": "r²SCAN", "starting_structure": "a calculated one from the Open Quantum Materials Database"}, "values": {"mean_charges_e": {"V": 0.29, "Fe": -1.37, "Al": -0.38}, "mean_basin_volumes_Å3": {"V": 12.3, "Fe": 16.4, "Al": 14.2}}, "ground_state": {"method": "r²SCAN", "program": "our DFT code", "energy_above_hull_meV_per_atom": 49, "magnetic_order": "ferrimagnetic"}, "run_times": {"this_property": ["Our DFT code, r²SCAN single point with Bader charges (8 atoms, 864 k-points, spin-polarised): 69 s on 4 vCPUs (AMD EPYC)."]}}